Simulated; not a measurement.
{"formula": "Ti6AlSb", "space_group": "Amm2", "property": "magnetic moments under pressure", "method": {"name": "r²SCAN, from cells of slightly less and more volume with the shape and atoms relaxed, at 0 K", "program": "dft", "known_error": "In our tests of r²SCAN on three strongly magnetic metals, the net moment's fall with pressure was within 12% of the measured one in two of them, but three times too small in YFe₂, and in 29 crystals whose d ln m/d ln V was 1 or more, another meta-GGA found no magnetic order in half, and typically differed by a factor of two in the rest."}, "notes": ["The values leave out spin–orbit coupling.", "The remaining notes are on the crystal's structure and ground state.", "r²SCAN can give a metal moments that are too large, or that the real one lacks, and can choose the wrong order."], "values": {"log_moment_slope_with_log_volume": 1.92, "hydrostatic_bulk_modulus_GPa": 119}, "structure": {"cell": {"a": 4.663, "b": 6.086, "c": 9.743}, "sites": [["Ti", "2a", 0, 0, 0], ["Ti", "2b", 0.5, 0, 0.2835], ["Ti", "4d", 0, 0.2586, 0.2339], ["Ti", "4e", 0.5, 0.2334, 0.5468], ["Al", "2a", 0, 0, 0.4729], ["Sb", "2b", 0.5, 0, 0.808]], "relaxed_in": "r²SCAN", "starting_structure": "a calculated one from the Alexandria database"}, "ground_state": {"method": "r²SCAN", "program": "dft", "energy_above_hull_meV_per_atom": 15, "magnetic_order": "antiferromagnetic"}, "notes_on_the_results": {"notes": ["With 2% less and more volume (steps of 0.02 in ln V), and the shape and atoms relaxed, in the same magnetic order, the pressure changes by +2.49 and −2.29 GPa, which is a bulk modulus of 119 GPa. Each 1% of volume changes a by 0.29%, b by 0.37% and c by 0.34%.", "The integral of the spin density's size, which is 0.43 μB per atom, changes by −3.98% when squeezed and by +3.70% when stretched, so d ln m/d ln V is 1.92."]}, "run_times": {"this_property": ["r²SCAN relaxation in a fixed cell, 6 runs (16 atoms, 320 k-points, spin-polarised): from 32 s (3 steps) to 83 s (5 steps) on 16 vCPUs, summing to 5.6 min."]}}